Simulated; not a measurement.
{"material": "amorphous SiO₂/largely crystalline HfO₂ with an oxide layer of 50% Be and 50% Tm", "family": "dipole layers between amorphous silica and largely crystalline hafnia", "design": {"dopant": "Be", "codopant": "Tm", "share": 50}, "added_cations_1e14_per_cm2": {"Be": 3.63, "Tm": 3.63}, "method": "Learned potentials made this structure. NEP89 quenched the two films, and PET-MAD relaxed them, and then, with every mass set to 25 u, melted the middle of the stack at 5000 K, held it at 3200 K for 4.5 ps, cooled it to 1400 K in 9 ps and then to 100 K, and relaxed it. r²SCAN in our DFT code at 500 eV (PAW, Γ point, dipole correction) then relaxed it for up to 12 steps, towards 0.12 eV/Å. Atoms tagged 0 stayed where the potentials put them, and those tagged 2 moved as one body. The undoped stacks' and crystalline oxides' values were calculated beforehand in our DFT code, with the same PAW files. A threshold shift is the vacuum step of a blank, which is the same stack with a layer of HfO₂, less this stack's. The learned potential is poor for open 4f shells, so it melted Lu in place of Tm, and only the DFT relaxation tells the two apart. There Tm is trivalent, with its 4f electrons held in the core, so their levels are left out of the gap.", "check_against_measurements": "This method missed its check: for six elements, differences between mean shifts were 0.32 V off, where 0.25 was allowed and predicting no change gives 0.44. That supports a large change's direction, and not its size. The other quantities are unchecked. No measured shift was compared for Be. No measured shift was compared for Tm.", "limits": "There is no silicon channel, gate metal or fixed charge, and the layer was put at the interface by hand. The potentials have no explicit long-range electrostatics. PET-MAD's energies favour large dipoles more than r²SCAN's do, so it probably exaggerates differences between layers. The slab's free faces can set its gap. The melt's height is fixed by an assumed volume for each oxide, which the added thickness mostly repeats.", "note": "This is one small glass. Its step scatters from glass to glass by 0.6 to 1.2 V, depending on the layer, so only the mean of many is a prediction. A state's shares are as our DFT code divides it among the atoms, and another division would give other shares.", "caution": "Some of these results are doubtful; see the notes after them.", "zero_of_the_shifts": "The blank only adds HfO₂ to HfO₂, which should shift nothing, yet its vacuum step lies 0.26 ± 0.05 V from that of the stack with no layer, for an unknown cause. So the zero of these shifts is unsure by about that much, and those from the blank were mostly more negative than the measured ones. This layer's mean shift is negative from the blank and positive from the stack with no layer, so the calculation doesn't show which way it moves a threshold.", "threshold_shift_of_all_cells_V": {"mean": -0.06, "standard_error": 0.083, "cells": 127, "mean_from_the_stack_with_no_layer": 0.203}, "r2SCAN": {"vacuum_step_hafnia_less_silica_eV": -1.6, "slab_gap_eV": 3.446, "highest_filled_state_shares": {"O": 0.92, "Si": 0.0, "Hf": 0.01, "Tm": 0.03, "Be": 0.04}, "lowest_empty_state_shares": {"O": 0.39, "Si": 0.0, "Hf": 0.61, "Tm": 0.0, "Be": 0.0}, "threshold_shift_V": 0.455, "largest_force_left_eV_per_angstrom": 0.064, "dopants": {"Be": {"effective_coordination_number": 2.78, "oxygen_bond_angstrom": 1.54, "share_of_its_oxygens_on_Si": 0.67, "share_of_its_oxygens_on_Hf": 0.42}, "Tm": {"effective_coordination_number": 5.34, "oxygen_bond_angstrom": 2.226, "share_of_its_oxygens_on_Si": 0.33, "share_of_its_oxygens_on_Hf": 0.61}}, "Si_O_Si_bridges": 41, "oxygens_on_one_Si": 14, "O_O_bonds": 0}, "structure_from_the_learned_potentials": {"cell_angstrom": [10.5, 10.5, 28.0], "elements": "O O O O O O O O O Si O O Si Si O Si Si Si O O O O O O O Si O O O O O Si O O O O O O O O O O Si Si Si O Si O O O Si O O O Si Si O O Si Si Si O Si O Si Si O O Si O Si Si O Hf O O Hf Hf Hf O O Hf Hf O O O O Hf O O O O Hf Hf Hf Hf Hf O O O O Hf Hf O O O Hf O Hf O O O Hf Hf O O Hf O O Hf O Hf O O O Hf Hf O O O O O O Hf O O O O O O O O O O O O O Tm O Tm Tm O Tm O Be O O O Be Be O Be", "tags": "011011101101010001010010001001110010000111001101111111010001000001001111211122121221111211221111112221122222122211212222221212211111221222121111111111111111111111", "positions_angstrom": [[2.528, 2.356, 7.638], [5.014, 9.169, 10.094], [9.854, 0.581, 10.455], [9.384, 2.866, 5.365], [9.938, 5.572, 14.569], [0.184, 4.489, 11.752], [7.859, 7.165, 15.149], [5.701, 1.542, 8.023], [4.366, 2.19, 10.17], [1.724, 7.859, 9.805], [9.777, 0.232, 5.635], [0.857, 6.68, 10.495], [1.121, 2.605, 8.412], [9.775, 0.648, 12.09], [4.651, 5.591, 5.095], [5.046, 5.304, 8.25], [5.757, 1.38, 6.41], [9.929, 9.707, 9.636], [10.267, 6.33, 7.451], [10.386, 2.174, 12.327], [6.161, 8.542, 7.753], [0.676, 4.146, 8.255], [3.062, 6.38, 15.66], [8.3, 8.687, 6.083], [2.06, 7.514, 8.236], [2.782, 2.344, 6.019], [5.594, 1.356, 12.388], [6.246, 7.569, 5.31], [6.214, 5.723, 7.218], [9.081, 8.712, 10.562], [0.983, 9.268, 9.709], [10.086, 5.774, 10.97], [2.756, 3.814, 5.331], [6.211, 10.37, 5.936], [6.975, 2.149, 10.326], [10.495, 1.789, 7.57], [9.468, 9.701, 8.089], [2.093, 6.323, 5.926], [4.251, 1.66, 5.797], [4.602, 9.096, 12.907], [1.228, 2.421, 9.99], [6.954, 7.472, 10.26], [6.706, 8.83, 6.256], [8.045, 3.649, 5.952], [4.061, 9.289, 11.411], [3.448, 2.866, 12.547], [3.29, 5.213, 5.914], [0.42, 8.388, 15.738], [3.067, 1.283, 14.471], [4.804, 6.665, 9.111], [4.108, 1.695, 11.658], [5.661, 4.063, 9.058], [8.151, 0.679, 12.333], [7.464, 8.402, 12.776], [1.117, 7.121, 6.965], [7.13, 1.861, 11.921], [1.428, 1.684, 5.37], [7.371, 4.934, 5.123], [9.78, 4.975, 8.217], [3.042, 2.892, 14.16], [6.162, 5.963, 5.612], [6.855, 2.518, 5.975], [9.676, 9.382, 6.518], [8.59, 4.231, 7.391], [10.389, 1.69, 5.939], [5.78, 7.973, 9.26], [3.717, 4.89, 7.444], [0.492, 8.458, 6.273], [8.05, 7.812, 11.425], [9.244, 5.266, 9.687], [5.71, 2.48, 9.339], [8.454, 5.73, 15.367], [3.402, 9.013, 22.905], [10.195, 3.612, 13.775], [9.764, 2.721, 18.538], [1.546, 0.063, 16.646], [1.653, 2.612, 22.474], [1.654, 7.861, 22.472], [8.62, 1.206, 18.783], [6.905, 6.572, 22.841], [1.994, 8.495, 18.202], [3.402, 5.197, 21.374], [5.154, 7.86, 22.473], [1.169, 5.707, 17.022], [7.224, 7.698, 18.202], [3.346, 5.785, 18.879], [7.021, 2.356, 18.129], [10.407, 10.447, 21.374], [10.092, 7.739, 18.502], [2.885, 8.101, 11.007], [10.401, 3.762, 22.898], [5.152, 9.327, 21.085], [0.042, 3.84, 17.219], [1.176, 6.741, 15.08], [5.343, 6.604, 18.613], [6.709, 9.432, 17.301], [3.253, 4.645, 16.901], [6.89, 5.373, 19.268], [10.404, 6.573, 22.841], [3.405, 1.322, 22.847], [1.654, 4.076, 21.083], [3.325, 9.782, 17.389], [0.103, 9.482, 17.564], [8.656, 9.331, 21.081], [1.656, 1.35, 20.893], [8.657, 6.602, 20.887], [8.653, 2.61, 22.467], [10.404, 9.014, 22.899], [5.181, 1.54, 18.775], [6.901, 3.761, 22.894], [5.15, 1.348, 20.887], [6.905, 1.321, 22.838], [8.632, 6.356, 18.772], [1.42, 6.696, 18.797], [5.153, 6.599, 20.889], [4.491, 3.183, 17.908], [5.152, 2.611, 22.468], [8.653, 4.079, 21.08], [8.659, 1.351, 20.885], [10.403, 5.196, 21.372], [1.656, 6.598, 20.889], [6.904, 10.445, 21.372], [8.646, 10.237, 17.224], [3.404, 3.764, 22.9], [6.325, 2.195, 14.962], [6.903, 5.196, 21.372], [3.404, 10.446, 21.378], [4.862, 8.394, 17.804], [10.293, 0.027, 19.242], [5.288, 5.562, 16.944], [5.18, 0.406, 16.988], [6.487, 9.23, 15.23], [1.656, 9.325, 21.081], [8.655, 7.863, 22.469], [6.788, 0.035, 19.19], [3.403, 6.571, 22.844], [10.404, 1.322, 22.844], [5.151, 4.077, 21.078], [3.984, 3.718, 15.194], [6.904, 9.012, 22.898], [9.781, 2.982, 15.551], [1.877, 3.254, 17.138], [10.398, 5.293, 19.244], [3.614, 0.265, 19.143], [7.674, 3.145, 12.756], [1.594, 3.675, 14.167], [8.815, 5.376, 16.946], [5.146, 0.364, 14.586], [1.825, 7.794, 13.525], [6.211, 3.582, 16.604], [4.554, 7.447, 14.532], [3.339, 0.265, 11.508], [1.656, 9.935, 14.497], [7.443, 4.542, 14.93], [2.81, 7.196, 12.468], [0.08, 10.235, 13.094], [8.99, 6.529, 11.868], [3.956, 6.415, 12.917], [0.54, 3.028, 11.155], [7.08, 3.233, 14.151], [3.612, 9.283, 15.385], [7.46, 8.368, 14.291]]}, "structure_after_r2SCAN": {"cell_angstrom": [10.5, 10.5, 28.0], "elements": "O O O O O O O O O Si O O Si Si O Si Si Si O O O O O O O Si O O O O O Si O O O O O O O O O O Si Si Si O Si O O O Si O O O Si Si O O Si Si Si O Si O Si Si O O Si O Si Si O Hf O O Hf Hf Hf O O Hf Hf O O O O Hf O O O O Hf Hf Hf Hf Hf O O O O Hf Hf O O O Hf O Hf O O O Hf Hf O O Hf O O Hf O Hf O O O Hf Hf O O O O O O Hf O O O O O O O O O O O O O Tm O Tm Tm O Tm O Be O O O Be Be O Be", "tags": "011011101101010001010010001001110010000111001101111111010001000001001111211122121221111211221111112221122222122211212222221212211111221222121111111111111111111111", "positions_angstrom": [[2.528, 2.356, 7.638], [4.958, 9.13, 10.033], [9.704, 0.543, 10.309], [9.384, 2.866, 5.365], [9.249, 5.278, 14.386], [0.003, 4.355, 11.751], [7.052, 6.769, 14.995], [5.701, 1.542, 8.023], [4.217, 2.307, 10.091], [1.663, 7.748, 9.81], [9.777, 0.232, 5.635], [0.822, 6.52, 10.44], [1.121, 2.605, 8.412], [9.514, 0.497, 11.919], [4.651, 5.591, 5.095], [5.046, 5.304, 8.25], [5.757, 1.38, 6.41], [9.86, 9.616, 9.624], [10.267, 6.33, 7.451], [10.15, 1.991, 12.216], [6.161, 8.542, 7.753], [0.676, 4.146, 8.255], [2.428, 5.935, 15.514], [8.3, 8.687, 6.083], [2.06, 7.514, 8.236], [2.782, 2.344, 6.019], [5.311, 1.32, 12.259], [6.246, 7.569, 5.31], [6.214, 5.723, 7.218], [8.959, 8.667, 10.538], [0.888, 9.142, 9.785], [10.021, 5.684, 10.958], [2.756, 3.814, 5.331], [6.211, 10.37, 5.936], [6.845, 2.13, 10.312], [10.495, 1.789, 7.57], [9.468, 9.701, 8.089], [2.093, 6.323, 5.926], [4.251, 1.66, 5.797], [4.369, 9.16, 12.779], [1.187, 2.384, 9.989], [6.894, 7.373, 10.215], [6.706, 8.83, 6.256], [8.045, 3.649, 5.952], [3.917, 9.26, 11.272], [3.015, 2.637, 12.454], [3.29, 5.213, 5.914], [-0.141, 7.956, 15.494], [2.5, 0.924, 14.271], [4.746, 6.659, 9.083], [3.838, 1.637, 11.484], [5.674, 4.079, 9.054], [7.888, 0.462, 12.135], [7.315, 8.273, 12.738], [1.117, 7.121, 6.965], [6.883, 1.682, 11.856], [1.428, 1.684, 5.37], [7.371, 4.934, 5.123], [9.78, 4.975, 8.217], [2.5, 2.54, 14.03], [6.162, 5.963, 5.612], [6.855, 2.518, 5.975], [9.676, 9.382, 6.518], [8.59, 4.231, 7.391], [10.389, 1.69, 5.939], [5.745, 7.943, 9.23], [3.717, 4.89, 7.444], [0.492, 8.458, 6.273], [7.959, 7.731, 11.4], [9.175, 5.23, 9.663], [5.614, 2.5, 9.314], [7.782, 5.379, 15.192], [2.699, 8.52, 22.677], [9.635, 3.347, 13.619], [9.071, 2.278, 18.334], [0.935, -0.365, 16.44], [0.95, 2.119, 22.247], [0.951, 7.368, 22.244], [7.954, 0.76, 18.572], [6.202, 6.079, 22.613], [1.335, 8.059, 17.998], [2.699, 4.704, 21.146], [4.45, 7.367, 22.245], [0.503, 5.292, 16.798], [6.529, 7.3, 18.093], [2.671, 5.355, 18.661], [6.331, 1.915, 17.982], [9.704, 9.954, 21.146], [9.416, 7.304, 18.245], [2.828, 7.98, 10.988], [9.698, 3.27, 22.67], [4.449, 8.834, 20.857], [-0.62, 3.46, 17.083], [0.62, 6.331, 14.796], [4.668, 6.177, 18.44], [6.062, 9.038, 17.165], [2.558, 4.205, 16.742], [6.199, 4.911, 19.026], [9.701, 6.08, 22.613], [2.702, 0.83, 22.619], [0.951, 3.583, 20.855], [2.678, 9.35, 17.197], [-0.541, 9.053, 17.316], [7.953, 8.838, 20.853], [0.952, 0.857, 20.665], [7.954, 6.109, 20.659], [7.95, 2.117, 22.24], [9.701, 8.521, 22.671], [4.493, 1.137, 18.585], [6.198, 3.268, 22.666], [4.447, 0.855, 20.659], [6.202, 0.828, 22.61], [7.943, 5.95, 18.566], [0.73, 6.27, 18.564], [4.45, 6.106, 20.661], [3.832, 2.82, 17.788], [4.449, 2.118, 22.24], [7.95, 3.586, 20.852], [7.956, 0.858, 20.657], [9.7, 4.703, 21.145], [0.953, 6.105, 20.662], [6.201, 9.952, 21.144], [7.996, 9.804, 17.014], [2.7, 3.271, 22.672], [5.913, 1.777, 14.877], [6.199, 4.703, 21.145], [2.7, 9.953, 21.15], [4.208, 7.913, 17.495], [9.617, -0.447, 19.018], [4.646, 5.242, 16.706], [4.524, 0.005, 16.835], [5.928, 8.896, 15.123], [0.953, 8.832, 20.853], [7.952, 7.37, 22.241], [6.117, -0.414, 18.996], [2.7, 6.078, 22.617], [9.701, 0.829, 22.616], [4.448, 3.584, 20.85], [3.476, 3.255, 15.13], [6.201, 8.519, 22.67], [9.171, 2.684, 15.361], [1.199, 2.831, 17.051], [9.706, 4.845, 19.011], [2.946, -0.198, 18.951], [7.524, 2.841, 12.837], [1.094, 3.398, 14.129], [8.153, 5.007, 16.757], [4.617, 0.029, 14.444], [1.397, 7.399, 13.316], [5.544, 3.202, 16.45], [4.263, 6.931, 14.958], [3.148, 0.205, 11.166], [1.19, 9.51, 14.308], [6.738, 4.213, 14.812], [2.716, 7.09, 12.522], [-0.236, 9.987, 12.857], [8.947, 6.486, 11.842], [3.869, 6.386, 13.078], [0.446, 2.908, 11.168], [6.711, 2.828, 14.154], [3.094, 8.861, 15.224], [6.911, 8.078, 14.167]]}, "notes_on_the_results": {"known_limit": "Where our DFT code holds a lanthanide's 4f shell in the core, it uses pslibrary's PAW files with an added f projector. That projector was set by agreement with VASP, so a repeat in VASP isn't wholly independent. "}, "run_times": ["melt and quench of 2 cells with the learned potential PET-MAD, 64 runs (162 atoms): 2,083 to 5,245 s each on 4 vCPUs (AMD EPYC, Intel Xeon).", "r²SCAN relaxation in our DFT code, 128 runs (162 atoms): 116 to 1,040 s each on 16 vCPUs (AMD EPYC, Intel Xeon).", "HSE06 single point in our DFT code, 4 runs (162 atoms): 441 to 1,067 s each on 16 vCPUs (AMD EPYC, Intel Xeon)."]}